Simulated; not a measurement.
{"formula": "Sc2Zn3Al3", "space_group": "Pmmm", "property": "electric field gradients and quadrupole couplings", "method": {"name": "r²SCAN", "program": "dft", "known_error": "In our tests on 74 crystals, 83 quadrupole couplings of various elements lay typically 10% from the measured ones, and within 25% four times in five, though small ones can be far off."}, "notes": ["The gradients are for atoms at rest. Vzz is the tensor's principal value of largest size. A coupling is the size of eQVzz/h, for the isotope's tabulated quadrupole moment Q (Stone, IAEA, INDC(NDS)-0833, 2021). A site's number counts its element's sites in the structure's order."], "caution": "Some of these results are doubtful; see the notes after them.", "structure": {"cell": {"a": 4.063, "b": 4.048, "c": 8.109}, "sites": [["Sc", "2q", 0, 0, 0.2491], ["Zn", "1e", 0, 0.5, 0], ["Zn", "2t", 0.5, 0.5, 0.2498], ["Al", "1b", 0.5, 0, 0], ["Al", "1d", 0.5, 0, 0.5], ["Al", "1g", 0, 0.5, 0.5]], "relaxed_in": "r²SCAN", "starting_structure": "a calculated one from the Alexandria database"}, "values": {"sites": {"Sc": {"Vzz_1e21_V_per_m2": 0.01}, "Zn1": {"Vzz_1e21_V_per_m2": -2.6, "asymmetry": 0.78, "isotope": "67Zn", "quadrupole_coupling_size_MHz": 7.66, "highest_NQR_line_MHz": 2.1}, "Zn2": {"Vzz_1e21_V_per_m2": 2.33, "asymmetry": 0.32, "isotope": "67Zn", "quadrupole_coupling_size_MHz": 6.86, "highest_NQR_line_MHz": 2.02}, "Al1": {"Vzz_1e21_V_per_m2": 2.1, "asymmetry": 0.11, "Vzz_axis": "along b", "isotope": "27Al", "quadrupole_coupling_size_MHz": 7.45, "highest_NQR_line_MHz": 2.23}, "Al2": {"Vzz_1e21_V_per_m2": 1.86, "asymmetry": 0.33, "Vzz_axis": "along b", "isotope": "27Al", "quadrupole_coupling_size_MHz": 6.59, "highest_NQR_line_MHz": 1.94}, "Al3": {"Vzz_1e21_V_per_m2": 1.91, "asymmetry": 0.09, "Vzz_axis": "along a", "isotope": "27Al", "quadrupole_coupling_size_MHz": 6.76, "highest_NQR_line_MHz": 2.03}}}, "ground_state": {"method": "r²SCAN", "program": "dft", "energy_above_hull_meV_per_atom": 27, "magnetic_order": "none"}, "notes_on_the_results": {"notes": ["By Löwdin's projections, Al1's p orbital along the axis of Vzz holds 0.93 electrons, and the two across it 1.01 each on average; Al2's p orbital along the axis of Vzz holds 0.77 electrons, and the two across it 0.91 each on average; Al3's p orbital along the axis of Vzz holds 0.78 electrons, and the two across it 0.93 each on average. These counts move charge from anions to cations, so they compare only between sites with like neighbours, and to about 0.03 electron. In our tests an imbalance of under 0.2 electron followed the gradient poorly.", "At Sc, Zn1 and Zn2, a coarser mesh of k-points may change the gradient by up to a quarter, or by 0.04 × 10²¹ V/m² where it is small.", "At Sc the asymmetry comes out as 0.68, and 45Sc's coupling and highest NQR line as 0.038 and 0.008 MHz. Only Vzz is given as a value, and it shows only that the gradient is near zero, since in a metal so small a one may be mostly the k-mesh's noise."]}, "run_times": {"this_property": ["r²SCAN single point with electric field gradients, 2 runs (8 atoms): 10 s (1,452 k-points) and 19 s (2,744 k-points) on 16 vCPUs (AMD EPYC).", "r²SCAN single point (8 atoms, 648 k-points): 21 s on 4 vCPUs (AMD EPYC).", "Together these used 9.1 vCPU-minutes."]}}